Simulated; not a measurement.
{"formula": "C2H8N2O7V2Zn2", "space_group": "P2_1", "property": "band gap", "method": {"name": "HSE06, without phonons or spin–orbit coupling, but for the values that name the coupling", "program": "dft"}, "notes": ["Coordinates of k are in the reciprocal axes of the conventional cell."], "structure": {"cell": {"a": 7.017, "b": 8.502, "c": 8.087, "beta": 111.64}, "sites": [["N", "2a", 0.0341, 0, 0.3642], ["N", "2a", 0.4139, 0.2883, 0.9686], ["H", "2a", 0.0368, 0.6038, 0.6281], ["H", "2a", 0.0456, 0.2691, 0.723], ["H", "2a", 0.1241, 0.9701, 0.4913], ["H", "2a", 0.1951, 0.3502, 0.609], ["H", "2a", 0.2104, 0.4702, 0.9687], ["H", "2a", 0.3244, 0.1893, 0.9479], ["H", "2a", 0.3838, 0.5149, 0.8628], ["H", "2a", 0.483, 0.7698, 0.0915], ["Zn", "2a", 0.2248, 0.0339, 0.2326], ["Zn", "2a", 0.4562, 0.8138, 0.7674], ["V", "2a", 0.024, 0.8971, 0.8048], ["V", "2a", 0.3855, 0.632, 0.3974], ["C", "2a", 0.1223, 0.3757, 0.7047], ["C", "2a", 0.2837, 0.4239, 0.881], ["O", "2a", 0.1201, 0.2651, 0.1447], ["O", "2a", 0.1425, 0.5406, 0.3431], ["O", "2a", 0.1574, 0.8044, 0.6949], ["O", "2a", 0.19, 0.9879, 0.9875], ["O", "2a", 0.356, 0.811, 0.3116], ["O", "2a", 0.4739, 0.0263, 0.6915], ["O", "2a", 0.4913, 0.1422, 0.3706]], "relaxed_in": "r²SCAN+U+rVV10 (U = 1 eV on V)", "starting_structure": "a measured one from the Crystallography Open Database"}, "values": {"band_gap_eV": 4.68, "gap_type": "indirect", "valence_top_at": "zone-boundary point k = (0.5, 0, 0)", "conduction_bottom_at": "zone-boundary point k = (0, 0, 0.5)", "least_direct_gap_eV": 4.72, "least_direct_gap_at": "zone-boundary point k = (0.5, 0, 0)", "band_gap_with_spin_orbit_eV": 4.67}, "ground_state": {"method": "r²SCAN+U+rVV10", "program": "dft", "energy_above_hull_meV_per_atom": 89, "band_gap_eV": 3.44, "magnetic_order": "none"}, "notes_on_the_results": {"notes": ["The gap with spin–orbit coupling is HSE06's, less the 0.01 eV that the coupling takes from the gap in r²SCAN on this structure."], "on_the_method": {"known_error": "In our tests on 35 oxides of early transition metals to which it gave over 4 eV, HSE06's gap was always wider than the measured one, mostly an edge of absorption, by 1.0 eV on average."}}, "run_times": {"this_property": ["HSE06 single point with band energies (46 atoms, 20 k-points, bands at 6 k-points): 92 s on 16 vCPUs (AMD EPYC).", "r²SCAN single point (46 atoms, 24 k-points): 26 s on 4 vCPUs (AMD EPYC).", "r²SCAN single point (46 atoms, 90 k-points): 25 s on 16 vCPUs (AMD EPYC).", "r²SCAN single point with band energies, 2 runs (46 atoms, 24 k-points): 27 s (bands at 47 k-points) and 43 s (bands at 72 k-points) on 16 vCPUs (AMD EPYC).", "r²SCAN+SOC single point with band energies (46 atoms, 24 k-points, with a search for the band edges over many further k-points): 2.0 min on 16 vCPUs (AMD EPYC).", "Together these used 84 vCPU-minutes.", "Of these, the runs added for a hybrid functional (methods run: HSE06) used 25 vCPU-minutes.", "Of these, the runs added for a study of the band edges with spin–orbit coupling (methods run: r²SCAN, r²SCAN+SOC) used 59 vCPU-minutes.", "A calculation may also rest on runs that weren't added for it."]}}